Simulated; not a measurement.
{"formula": "PrTmS3", "space_group": "P2_1/m", "property": "Bader charges", "method": {"name": "r²SCAN, with Bader's analysis of the density", "program": "our DFT code", "known_error": "In our tests on ten compounds of lanthanides with 4f in the core, our DFT code's charge on the lanthanide was 0.03 to 0.08 e higher than VASP's, and no other element's differed by more."}, "notes": ["Sites are numbered by element in the order of the structure's list, and are given only where an element's atoms differ by 0.05 e or more.", "A Bader charge is not an oxidation state: in a salt it's usually smaller, and in an alloy it also counts how the atoms share the space.", "Our own script averages the atoms' charges, and gives any maximum of the density on a bond between two like atoms of a non-metal or metalloid to those atoms.", "The remaining notes are on the crystal's structure and ground state.", "A real form can lie above another if it is made at high pressure or temperature. DFT can also misrank two forms, as r²SCAN puts rutile above anatase, and hcp Co above bcc.", "Pr and Tm are calculated as trivalent, with their 4f electrons held in the core, so those moments and levels are left out. Their PAW files are pslibrary's, regenerated with an added f projector that was set by agreement with VASP.", "Tm's empty 4f level may really lie below the conduction band, and narrow the gap."], "structure": {"cell": {"a": 11.027, "b": 3.96, "c": 21.493, "beta": 101.4}, "sites": [["Pr", "2e", 0.0895, 0.25, 0.3641], ["Pr", "2e", 0.2015, 0.25, 0.0367], ["Pr", "2e", 0.3079, 0.25, 0.2335], ["Pr", "2e", 0.6963, 0.25, 0.2658], ["Tm", "2e", 0.0298, 0.25, 0.8509], ["Tm", "2e", 0.1814, 0.25, 0.5459], ["Tm", "2e", 0.4467, 0.25, 0.9166], ["Tm", "2e", 0.5223, 0.25, 0.5871], ["S", "2e", 0.0357, 0.25, 0.2289], ["S", "2e", 0.1264, 0.25, 0.6624], ["S", "2e", 0.254, 0.25, 0.8247], ["S", "2e", 0.3647, 0.25, 0.4646], ["S", "2e", 0.4549, 0.25, 0.1345], ["S", "2e", 0.4945, 0.25, 0.7192], ["S", "2e", 0.6422, 0.25, 0.014], ["S", "2e", 0.6572, 0.25, 0.4017], ["S", "2e", 0.7475, 0.25, 0.6725], ["S", "2e", 0.7961, 0.25, 0.8649], ["S", "2e", 0.9147, 0.25, 0.5358], ["S", "2e", 0.9419, 0.25, 0.0563]], "relaxed_in": "r²SCAN", "starting_structure": "a calculated one from the Materials Project"}, "values": {"mean_charges_e": {"Pr": 1.97, "Tm": 1.98, "S": -1.32}, "charges_of_unlike_sites_e": {"S1": -1.29, "S2": -1.32, "S3": -1.32, "S4": -1.32, "S5": -1.29, "S6": -1.31, "S7": -1.36, "S8": -1.34, "S9": -1.3, "S10": -1.32, "S11": -1.33, "S12": -1.33}, "mean_basin_volumes_Å3": {"Pr": 19.2, "Tm": 14.4, "S": 27.1}}, "ground_state": {"method": "r²SCAN", "program": "our DFT code", "energy_above_hull_meV_per_atom": 8, "magnetic_order_without_4f_moments": "none"}, "notes_on_the_results": {"notes": ["The remaining notes are on the crystal's structure and ground state.", "The crystal lies 8 meV per atom above another structure of this formula, one built by analogy with a form of PrLuS₃, in space group Cmcm.", "At its size, the gap in r²SCAN is typically 20 to 40% too narrow, by our tests, and can be under half the real one."]}, "run_times": {"this_property": ["Our DFT code, r²SCAN single point with Bader charges (40 atoms, 48 k-points): 47 s on 16 vCPUs (AMD EPYC)."]}}